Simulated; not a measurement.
{"formula": "Y2FeGe4", "space_group": "Amm2", "property": "altermagnetism and spin splitting", "method": {"name": "r²SCAN", "program": "dft", "known_error": "Its classing of a given order agreed with a second analysis for all 137 antiferromagnets in our tests, so it is as sure as the calculated order and structure."}, "notes": ["In the calculated order, spins are opposed in all of the Fe–Fe pairs at 4.07 Å and in none at 4.20 Å. The real crystal's pattern can be another.", "The remaining notes are on the crystal's structure and ground state.", "r²SCAN puts the magnetic metals Cr, Fe and Co too low in energy beside many of their compounds, so one that has been made can seem unstable, most of all where that element is among its competing phases.", "r²SCAN can give a metal moments that are too large, or that the real one lacks, and can choose the wrong order."], "caution": "The crystal's structure or ground state is in some doubt; see the notes after the results.", "structure": {"cell": {"a": 4.068, "b": 4.201, "c": 16.111}, "sites": [["Y", "2a", 0, 0, 0], ["Y", "2b", 0.5, 0, 0.2108], ["Fe", "2a", 0, 0, 0.7961], ["Ge", "2a", 0, 0, 0.3623], ["Ge", "2a", 0, 0, 0.6512], ["Ge", "2b", 0.5, 0, 0.5517], ["Ge", "2b", 0.5, 0, 0.8653]], "relaxed_in": "r²SCAN", "starting_structure": "a calculated one, made by putting other elements into a structure from the Materials Project or the Crystallography Open Database and relaxing it with the learned potential PET-OMat"}, "values": {"is_altermagnet": false, "largest_spin_moment_within_a_sphere_μB": 2.08}, "ground_state": {"method": "r²SCAN", "program": "dft", "energy_above_hull_meV_per_atom": 29, "magnetic_order": "antiferromagnetic"}, "notes_on_the_results": {"notes": ["It isn't an altermagnet, since a translation takes one spin's atoms to the other's, which makes the two spins' bands the same at every k-point. None of the orders that were searched is one.", "The remaining notes are on the crystal's structure and ground state.", "Against the structure on which the magnetic orders were first compared, the lowest one's relaxation strains the crystal by up to 1.9% and shifts atoms by up to 0.07 Å."]}}